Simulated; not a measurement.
{"formula": "Zr4NiZn", "space_group": "I422", "property": "orbital make-up of the electronic states", "method": {"name": "r²SCAN, with Löwdin's projections of the states", "program": "our DFT code", "known_error": "In our tests on 61 crystals, our DFT code and VASP agreed within 0.05 eV on a centre and 1 point on a share nine times in ten, but another choice of orbitals often changes a share by 10 to 60% of itself, and typically moves a centre by 0.1 eV, or by 0.3 for an early metal's d and 0.7 for a metal's p."}, "notes": ["Our DFT code projects the states on free atoms' orbitals, made orthogonal by Löwdin's method, and our own script averages over energy, so counts and shares are approximate.", "A shell's centre is the mean energy of the middle 80% of its filled states, over all its element's atoms, and its marks are the means around their 10% and 90% points. Its count includes its share of the bonds, so a formally empty shell has one too.", "In our tests against measurement (in arXiv:1505.05245 and arXiv:2007.11150), r²SCAN put the d states of Zn and Cd 1.6 to 3.2 eV too high.", "Energies are from the Fermi level, and states are counted down to −12 eV, or −17 for Zr 4d and Zn 3d. A shell may have gaps between its marks, so its centre is a mean and needn't be a level. Weight in a distant band can pull a mark far out, and the centre too.", "Densities of states are of both spins, and are converged to about 5%, except beside narrow peaks and in dips. Those at the Fermi level are averaged over about 0.1 eV, so beside a steep edge they take in its tail.", "The rest of the states lies in shells that aren't named, such as most elements' outer s, or in no orbital, as between the atoms. Most metals' empty p shells aren't projected on, so their neighbours' counts and shares take in part of that weight."], "values": {"filled_shells": {"Zr 4d": {"electrons_per_atom": 3.2, "centre_eV": -1.37, "lower_mark_eV": -3.5, "upper_mark_eV": -0.2}, "Ni 3d": {"electrons_per_atom": 8.8, "centre_eV": -2.18, "lower_mark_eV": -2.8, "upper_mark_eV": -1.1}, "Zn 3d": {"electrons_per_atom": 9.9, "centre_eV": -7.35, "lower_mark_eV": -7.4, "upper_mark_eV": -7.3}}, "states_at_the_fermi_level_per_eV_per_atom": 1.14, "mean_states_per_eV_per_atom_in_ranges_from_the_fermi_level": {"−1.5 to 0 eV": 1.17, "−0.3 to 0 eV": 1.19, "0 to 0.3 eV": 1.21, "0 to 1.5 eV": 0.92}, "shares_at_the_fermi_level_percent": {"Zr 4d": 73, "Ni 3d": 7, "the rest": 20}, "states_at_the_fermi_level_per_eV_per_atom_of_its_element": {"Zr 4d": 1.25, "Ni 3d": 0.48, "Zn 3d": 0.025}}, "structure": {"cell": {"a": 6.709, "c": 5.097}, "sites": [["Zr", "8j", 0.3414, 0.8414, 0.25], ["Ni", "2a", 0, 0, 0], ["Zn", "2b", 0, 0, 0.5]], "relaxed_in": "r²SCAN", "starting_structure": "a calculated one from the Alexandria database"}, "ground_state": {"method": "r²SCAN", "program": "our DFT code", "energy_above_hull_meV_per_atom": 41, "magnetic_order": "none"}, "notes_on_the_results": {"notes": ["Within 1.5 eV of the Fermi level the density of states, per eV and atom and averaged over about 0.1 eV, is highest (1.73) at −0.80 eV. It stays above half of that from −1.13 to +0.47 eV. Within 1.5 eV of the Fermi level it is lowest (0.56) at −1.30 eV."]}, "run_times": {"this_property": ["Our DFT code, r²SCAN single point with density of states (6 atoms, 9×9×9 k-mesh, 16×16×16 k-mesh for the density of states): 24 s on 16 vCPUs (AMD EPYC)."]}}